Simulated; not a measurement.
{"formula": "BaPtGaAl2", "space_group": "I4mm", "property": "electric field gradients and quadrupole couplings", "method": {"name": "r²SCAN", "program": "dft", "known_error": "These runs use's own PAW data, which differ from the ground state's."}, "notes": ["The gradients are for atoms at rest. Vzz is the tensor's principal value of largest size. A coupling is the size of eQVzz/h, for the isotope's tabulated quadrupole moment Q (Stone, IAEA, INDC(NDS)-0833, 2021).", "Spin–orbit coupling is left out, which can move the gradients at and beside Pt. In our tests it moved some heavy elements' by next to nothing, and Bi's in Bi₂Se₃ by over half.", "We haven't compared a gradient at Pt with measurement, so the known error doesn't cover it."], "caution": "Some of these results are doubtful; see the notes after them.", "structure": {"cell": {"a": 4.41, "c": 11.188}, "sites": [["Ba", "2a", 0, 0, 0], ["Pt", "2a", 0, 0, 0.3631], ["Ga", "2a", 0, 0, 0.6069], ["Al", "4b", 0, 0.5, 0.2499]], "relaxed_in": "r²SCAN", "starting_structure": "a calculated one from the Open Quantum Materials Database"}, "values": {"sites": {"Ba": {"Vzz_1e21_V_per_m2": 6.68, "asymmetry": 0.0, "isotope": "137Ba", "quadrupole_coupling_size_MHz": 38.1, "highest_NQR_line_MHz": 19.1}, "Pt": {"Vzz_1e21_V_per_m2": -4.72, "asymmetry": 0.0, "Vzz_axis": "along c (towards a neighbouring Ga)"}, "Ga": {"Vzz_1e21_V_per_m2": 1.31, "asymmetry": 0.0, "isotope": "69Ga", "quadrupole_coupling_size_MHz": 5.41, "highest_NQR_line_MHz": 2.7}, "Al": {"Vzz_1e21_V_per_m2": 1.67, "asymmetry": 0.06, "isotope": "27Al", "quadrupole_coupling_size_MHz": 5.92, "highest_NQR_line_MHz": 1.77}}}, "ground_state": {"method": "r²SCAN", "program": "dft", "energy_above_hull_meV_per_atom": 73, "magnetic_order": "none"}, "notes_on_the_results": {"notes": ["By Löwdin's projections in the DFT code, Pt's d orbitals hold 9.07 electrons, and dxy + dx²−y² − (dxz + dyz)/2 − dz² is 0.00, with z along the axis of Vzz. These counts move charge from anions to cations, so they compare only between sites with like neighbours, and to about 0.03 electron. A positive imbalance makes Vzz more positive, but uneven p orbitals, which aren't counted, often outweigh it.", "The gradient at Pt is what is left of large parts that cancel.", "At Ba, Ga and Al, a coarser mesh of k-points may change the gradient by up to a quarter, or by 0.04 × 10²¹ V/m² where it is small."]}, "run_times": {"this_property": ["r²SCAN single point with electric field gradients (5 atoms, 4,000 k-points): 81 s on 4 vCPUs (Intel Xeon).", "r²SCAN single point with electric field gradients on a coarser k-mesh as a check (5 atoms, 1,600 k-points): 44 s on 4 vCPUs (Intel Xeon).", "r²SCAN single point (5 atoms, 864 k-points): 18 s on 4 vCPUs (AMD EPYC).", "Together these used 9.5 vCPU-minutes."]}}